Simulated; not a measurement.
{"formula": "Y2Co2GeC", "space_group": "Immm", "property": "orbital make-up of the electronic states", "method": {"name": "r²SCAN, with Löwdin's projections of the states", "program": "our DFT code", "known_error": "In our tests on 61 crystals, our DFT code and VASP agreed within 0.05 eV on a centre and 1 point on a share nine times in ten, but another choice of orbitals often changes a share by 10 to 60% of itself, and typically moves a centre by 0.1 eV, or by 0.3 for an early metal's d and 0.7 for a metal's p."}, "notes": ["Our DFT code projects the states on free atoms' orbitals, made orthogonal by Löwdin's method, and our own script averages over energy, so counts and shares are approximate.", "A shell's centre is the mean energy of the middle 80% of its filled states, over all its element's atoms, and its marks are the means around their 10% and 90% points. Its count includes its share of the bonds, so a formally empty shell has one too.", "Energies are from the Fermi level, and states are counted down to −12 eV, or −17 for Y 4d, Ge 4s, Ge 4p and C 2p. A shell may have gaps between its marks, so its centre is a mean and needn't be a level. Weight in a distant band can pull a mark far out, and the centre too.", "Densities of states are of both spins, and are converged to about 5%, except beside narrow peaks and in dips. Those at the Fermi level are averaged over about 0.1 eV, so beside a steep edge they take in its tail.", "The rest of the states lies in shells that aren't named, such as most elements' outer s, or in no orbital, as between the atoms. Most metals' empty p shells aren't projected on, so their neighbours' counts and shares take in part of that weight.", "The d shell of Y is wide enough to take in part of the neighbours' states, so its weight in the filled states and at the Fermi level can be too high.", "The remaining notes are on the crystal's structure and ground state.", "r²SCAN puts the magnetic metals Cr, Fe and Co too low in energy beside many of their compounds, so one that has been made can seem unstable, most of all where that element is among its competing phases.", "r²SCAN can give a metal moments that are too large, or that the real one lacks, and can choose the wrong order."], "values": {"filled_shells": {"Y 4d": {"electrons_per_atom": 2.0, "centre_eV": -2.69, "lower_mark_eV": null, "upper_mark_eV": -0.6}, "Co 3d": {"electrons_per_atom": 7.9, "centre_eV": -2.23, "lower_mark_eV": -4.4, "upper_mark_eV": -0.9}, "Ge 4s": {"electrons_per_atom": 1.4, "centre_eV": -9.48, "lower_mark_eV": -10.0, "upper_mark_eV": -6.6}, "Ge 4p": {"electrons_per_atom": 3.2, "centre_eV": -3.46, "lower_mark_eV": -5.2, "upper_mark_eV": -1.3}, "C 2p": {"electrons_per_atom": 3.4, "centre_eV": -3.96, "lower_mark_eV": -5.2, "upper_mark_eV": -1.3}}, "states_at_the_fermi_level_per_eV_per_atom": 0.23, "mean_states_per_eV_per_atom_in_ranges_from_the_fermi_level": {"−1.5 to 0 eV": 0.75, "−0.3 to 0 eV": 0.33, "0 to 0.3 eV": 0.59, "0 to 1.5 eV": 0.68}, "shares_at_the_fermi_level_percent": {"Co 3d": 40, "Y 4d": 37, "Ge 4p": 9, "C 2p": 6, "Ge 4s": 1, "the rest": 7}, "states_at_the_fermi_level_per_eV_per_atom_of_its_element": {"Y 4d": 0.26, "Co 3d": 0.27, "Ge 4s": 0.008, "Ge 4p": 0.13, "C 2p": 0.083}}, "structure": {"cell": {"a": 3.862, "b": 6.139, "c": 8.567}, "sites": [["Y", "4i", 0, 0, 0.3079], ["Co", "4g", 0, 0.2125, 0], ["Ge", "2b", 0, 0.5, 0.5], ["C", "2d", 0.5, 0, 0.5]], "relaxed_in": "r²SCAN", "starting_structure": "a calculated one, made by putting other elements into a structure from the Materials Project or the Crystallography Open Database and relaxing it with the learned potential PET-OMat"}, "ground_state": {"method": "r²SCAN", "program": "our DFT code", "energy_above_hull_meV_per_atom": 57, "magnetic_order": "antiferromagnetic"}, "notes_on_the_results": {"notes": ["Part of Y 4d lies far down, among the s bands, which pull its lower mark down to −7.9 eV, so that isn't given as a value.", "Within 1.5 eV of the Fermi level the density of states, per eV and atom and averaged over about 0.1 eV, is highest (1.32) at −1.35 eV. It stays above half of that from −2.63 to −0.83 eV, which reaches beyond those 1.5 eV. Within 1.5 eV of the Fermi level it is lowest (0.21) at −0.05 eV."]}, "run_times": {"this_property": ["Our DFT code, r²SCAN single point with density of states (12 atoms, 294 k-points, 1,690-point k-mesh for the density of states, spin-polarised): 2.0 min on 16 vCPUs (AMD EPYC)."]}}